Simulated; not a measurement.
{"kind": "the pinning of a ferroelectric domain wall by a point defect", "material": "HfO₂", "phase": "the polar orthorhombic phase (Pca2₁), with its long axis a, its polar and spacer layers of oxygen stacked along b, and its polar axis c. Its non-polar parent is taken as the cubic fluorite", "condition": "on its own relaxed lattice", "wall": "180° wall on (010), with the tetragonal pattern kept and the polar layers in register", "domains": "B is A under the operation (−a,b,−c) about a cation's site of the cubic fluorite. The tetragonal pattern is the oxygen columns' alternating shift along a.", "route": "As the wall moves, each oxygen stays within its own tetrahedron of cations.", "defect": "Y in place of Hf, with a charge of −1", "site": "at (0, 0, 0) of the non-polar parent's cell", "method": "Plane-wave PAW DFT at 0 K, with no applied field and no zero-point energy, in our DFT code, whose builds are named with the runs below. The main method is r²SCAN+rVV10, on whose forces the structures were relaxed. The periodic cell has 216 sites and two walls, and is 45 Å long. Its vectors are held at the clean cell's, midway through a step. The defect repeats every 7.3 Å along the wall, one to 53 Å², and every energy is for that area. A uniform background balances its charge, with no correction. Its images make a charged sheet, whose field can attract a wall that is more polarisable than a domain. One wall was put at 4 places, 5.0 Å apart. At each, the defect began on its own site, wherever the switching had carried that, and its diffusion wasn't searched. Deep in a domain the defect lies 13.8 Å or more from either wall. Each time DFT relaxed it, the learned potential PET-MAD then relaxed 11 shaken copies, and DFT tried the lowest other forms that it found, and those from the wall's other places, if any. PET-MAD also relaxed up to 10 starts each time with one nearby oxygen moved by about 1 Å. DFT tried up to three low forms from those, and any like forms from the other places, short of a hop, which lowered none of the structures. A wall's stated distance leaves out any slide or lean of under a fifth of a step. At its lowest place, the host's moves and any empty site count from a clean cell whose wall lies only about there, which can shift them by 0.1 Å or more. A climbing elastic band joins each place to the next. It began on the clean wall's path, and on another too where PET-MAD found a lower one from other orders of the moving rows. The values in r²SCAN, PBEsol, LDA and HSE06 are single points on the main method's structures, stretched to each one's own lattice, which tend to agree better than separate relaxations would. At this wall the LDA can favour the form halfway through a step, where it usually has no point. So its barriers, which count from a band's ends, can lie far under its highest climbs, as they did by 21 to 69% in three alloys that are rich in Zr. Our DFT code's energies are on a shifted 2×2×1 k-mesh, at a cutoff of 540 eV (510 in HSE06). Its search for lower electronic states was on for each of those points, which were closed shells, without spin.", "numerical_checks": "For 55 cases in AlN, GaN and ZnO, a cell of 1.5 or 2 times the area, with longer columns, changed 54 bindings by 0.012 eV on average (7% of their mean size, and 0.15 eV at most, though some under 0.04 eV rose by half or more), and one by 0.22 eV, or 46% (GaN's N vacancy with a charge of +3, which took another form in the wider cell). But the barrier through the defect, less the clean wall's, fell in 46 of the 47 that have one, on average by about 100% of its mean size, and in nine enough to change its sign. For three defects in PbTiO₃, at 2.25 times the area, those two changes were 27% and 87%. For six at HfO₂'s Pbca wall, at twice the area, they were 7% and 104%, and for a charged vacancy the second changed sign. At another of HfO₂'s (010) walls three bindings fell by 8 to 38%, most for a charged vacancy that had held the wall partway through a step. So barriers, and such bindings, hold only for the cell that is named. Other walls of fluorites, and the niobates, hadn't been compared so. In 16 cases VASP's bindings on the same structures differed by 4% on average. Three times as many shaken copies changed none of 15 defects in AlN, HfO₂ and PbTiO₃ by over 1 meV, but shakes can miss a lower form altogether. Only fluorites can have had such starts, and the method says if they did. ", "series": ["The 180° wall on (010), with the tetragonal pattern kept and the polar layers in register, moving so that each oxygen stays within its own tetrahedron of cations, in HfO₂, on its own relaxed lattice, with a defect at (0, 0, 0) of the non-polar parent's cell, in a supercell of 216 sites, changing the defect", "The 180° wall on (010), with the tetragonal pattern kept and the polar layers in register, moving so that each oxygen stays within its own tetrahedron of cations, in HfO₂, with Y in place of Hf, with a charge of −1, at (0, 0, 0) of the non-polar parent's cell, changing the biaxial strain", "The 180° wall on (010), with the tetragonal pattern kept and the polar layers in register, moving so that each oxygen stays within its own tetrahedron of cations, with Y in place of a cation, with a charge of −1, at (0, 0, 0) of the non-polar parent's cell, in a supercell of 216 sites, changing the crystal"], "lab_check": "No measured wall energy, barrier or binding energy was found for HfO₂ or ZrO₂, so these values are unchecked. Of the first twelve 180° walls calculated in Hf₀.₅Zr₀.₅O₂, the main method's lowest is the one that is locally Pbca, which is the one that has been imaged (PMC8814215). That is a weak test, since earlier calculations agree. A preprint's line scans find more La at two of HfO₂'s walls than in the domains (arXiv:2603.15041), and our mark, set beforehand, was that La paired with a vacancy binds by over 0.05 eV at more than half of the walls. It does so at four of the six that were calculated, one of them by only 0.07 eV, and the other two give no binding, since the vacancy hops. That too is weak, as it tests only a sign, and our rule for telling a hop was settled after those runs.", "doubts": ["Some of these results are doubtful; see the notes after them."], "frame": "The wall lies in the xy plane, with the domain A above it and B below, and a step moves it upwards, so that B grows. From the non-polar parent, A's cations are shifted against its anions towards +x, and B's towards −x, and at a 90° wall both towards +z as well. A row is a line of atoms along x.", "meanings": "The binding energy is how far the lowest of the wall's places lies below the defect deep in the domain that it prefers. It's about zero or negative for a defect that repels the wall. The highest climb is the largest rise from any place to a later one as the wall passes, where steps beyond those calculated are taken to have the clean barrier.", "binding_energy_eV": {"r²SCAN+rVV10": 0.025, "r²SCAN": 0.023, "PBEsol": 0.025, "LDA": 0.029, "HSE06": 0.022}, "energy_deep_in_B_less_that_deep_in_A_eV": {"r²SCAN+rVV10": 0.0, "r²SCAN": 0.001, "PBEsol": -0.001, "LDA": -0.002, "HSE06": 0.001}, "clean_wall's_barrier_eV": {"r²SCAN+rVV10": 0.264, "r²SCAN": 0.282, "PBEsol": 0.234, "LDA": 0.191, "HSE06": 0.254}, "highest_climb_to_pass_the_defect_upwards_and_downwards_eV": {"r²SCAN+rVV10": [0.436, 0.461], "r²SCAN": [0.425, 0.448], "PBEsol": [0.401, 0.426], "LDA": [0.398, 0.43], "HSE06": [0.387, 0.409]}, "agreement": "The methods agree on the sign of the defect's binding energy to the wall, and span 24% of the largest value. The methods agree on the sign of the highest climb to pass the defect, in the harder direction, less the clean wall's barrier, and span 35% of the largest value.", "as_the_wall_passes": {"states": ["defect deep in A", "wall 8.8 Å below the defect", "top of band 1", "wall 3.8 Å below the defect", "top of band 2", "wall 1.3 Å above the defect", "top of band 3", "wall 6.2 Å above the defect", "defect deep in B"], "energies_eV": {"r²SCAN+rVV10": [0.0, 0.011, 0.436, 0.172, 0.219, 0.008, 0.293, -0.025, 0.0], "r²SCAN": [0.0, 0.01, 0.425, 0.155, 0.209, 0.015, 0.298, -0.023, 0.001], "PBEsol": [0.0, 0.009, 0.401, 0.158, 0.191, 0.013, 0.267, -0.026, -0.001], "LDA": [0.0, 0.01, 0.398, 0.177, 0.178, -0.006, 0.234, -0.032, -0.002], "HSE06": [0.0, 0.008, 0.387, 0.142, 0.178, 0.026, 0.28, -0.022, 0.001]}}, "in_r²SCAN+rVV10": {"clean_wall_energy_mJ_per_m2": 420, "single_domain": {"lattice_Å": {"a": 5.231, "b": 5.018, "c": 5.043}, "change_of_polarisation_as_the_wall_passes_by_Berry_phases_µC_per_cm2": 108.0}, "deep_in_A": {"Y in place of Hf": {"distances_to_the_nearest_counter_ions_Å": [2.15, 2.22, 2.26, 2.28, 2.3, 2.31, 2.33, 3.17], "Bader_charge": 2.25}, "furthest_move_of_a_host_atom": "O, by 0.18 Å"}, "deep_in_B": {"Y in place of Hf": {"distances_to_the_nearest_counter_ions_Å": [2.16, 2.22, 2.26, 2.28, 2.3, 2.32, 2.33, 3.17], "Bader_charge": 2.25}, "furthest_move_of_a_host_atom": "O, by 0.18 Å"}, "at_the_lowest_of_the_wall's_places": {"Y in place of Hf": {"distances_to_the_nearest_counter_ions_Å": [2.15, 2.23, 2.27, 2.27, 2.29, 2.33, 2.35, 3.13], "Bader_charge": 2.25}, "furthest_move_of_a_host_atom": "O, by 0.17 Å"}}, "from_the_last_filled_level_to_the_first_empty_one_on_the_k-mesh_deep_in_A_deep_in_B_and_at_the_lowest_place_eV": {"about": "The charged sheet bends the bands across this cell, which can narrow these by 1 eV or more, and in a squat cell its images can widen them. So they're neither the crystal's gap nor a lone defect's level.", "r²SCAN+rVV10": [4.74, 4.75, 4.6], "HSE06": [5.82, 5.82, 5.69], "with_the_walls_and_no_defect": {"r²SCAN+rVV10": 4.94, "HSE06": 6.09}}, "structure_in_r²SCAN+rVV10": {"about": "The atoms within 3.9 Å of the defect at the lowest of the wall's places, in Å from it.", "atoms": ["Y 0.000 0.000 0.000", "O -0.787 0.835 -1.821", "O 1.304 1.420 1.115", "O -0.781 -1.877 -1.000", "O 1.962 -0.605 -0.972", "O -1.316 -1.154 1.476", "O -1.306 1.581 1.113", "O 1.301 -1.315 1.445", "O 1.754 2.003 -1.650", "O -3.221 -0.568 -0.957", "Hf 2.520 -2.327 0.037", "Hf -2.545 -2.322 0.047", "Hf 2.509 0.279 2.374", "Hf -2.540 0.285 2.366", "Hf -0.009 2.607 2.387", "Hf -0.024 -2.640 2.357", "O -0.653 3.378 -0.922", "Hf 2.496 0.296 -2.660", "Hf -0.049 2.555 -2.671", "O -0.850 0.912 3.495", "Hf -2.573 0.305 -2.668", "Hf -0.043 -2.665 -2.657", "Hf 2.498 2.909 0.047", "Hf -2.523 2.905 0.037"]}, "notes_on_the_results": {"doubts": ["Band 2 has a well on its way. Between its images the highest climbs, upwards and downwards, are 0.07 and 0.21 eV in r²SCAN+rVV10, while the other values count only its top and its ends."]}, "run_times": ["r²SCAN+rVV10 relaxation of the unit cell in our DFT code, with starts or steps proposed by the learned potential PET-MAD, and its Berry phases (12 atoms): 73 s on 8 vCPUs (AMD EPYC).", "r²SCAN+rVV10 relaxations and elastic bands of a clean wall in our DFT code, with starts or steps proposed by the learned potential PET-MAD (108 atoms): 2,751 s on 8 vCPUs (AMD EPYC).", "r²SCAN+rVV10 single points in our DFT code, with a search for lower electronic states (108 atoms): 905 s on 8 vCPUs (AMD EPYC).", "r²SCAN+rVV10 relaxations and elastic bands of the clean wall in the defect's cell, in our DFT code, with starts or steps proposed by the learned potential PET-MAD (216 atoms): 2,625 s on 32 vCPUs (AMD EPYC).", "r²SCAN+rVV10 relaxations of the defect with the wall at one place, in our DFT code, with starts or steps proposed by the learned potential PET-MAD, 6 runs (216 atoms): 239 to 420 s each on 16 vCPUs (AMD EPYC).", "r²SCAN+rVV10 relaxations in our DFT code, where the defect's forms at the wall's places differed, from each other's: 6 s on 16 vCPUs (AMD EPYC).", "a search by the learned potential PET-MAD for forms of the defect with one anion moved far, and r²SCAN+rVV10 relaxations in our DFT code of any low ones, 6 runs: 106 to 174 s each on 16 vCPUs (Intel Xeon).", "r²SCAN+rVV10 elastic bands of one step of the wall, in our DFT code, with starts or steps proposed by the learned potential PET-MAD, 3 runs (216 atoms): 1,516 to 1,799 s each on 16 vCPUs (AMD EPYC).", "r²SCAN+rVV10 single points in our DFT code, with a search for lower electronic states, 2 runs (216 atoms): 1,195 to 2,068 s each on 16 vCPUs (AMD EPYC).", "r²SCAN relaxation of the unit cell in our DFT code, with starts or steps proposed by the learned potential PET-MAD, and its Berry phases (12 atoms): 61 s on 8 vCPUs (AMD EPYC).", "r²SCAN single points in our DFT code, with a search for lower electronic states, 2 runs (216 atoms): 1,281 to 2,034 s each on 16 vCPUs (AMD EPYC).", "PBEsol relaxation of the unit cell in our DFT code, with starts or steps proposed by the learned potential PET-MAD, and its Berry phases (12 atoms): 63 s on 8 vCPUs (AMD EPYC).", "PBEsol single points in our DFT code, with a search for lower electronic states, 2 runs (216 atoms): 302 to 523 s each on 16 vCPUs (AMD EPYC).", "LDA relaxation of the unit cell in our DFT code, with starts or steps proposed by the learned potential PET-MAD, and its Berry phases (12 atoms): 55 s on 8 vCPUs (AMD EPYC).", "LDA single points in our DFT code, with a search for lower electronic states, 2 runs (216 atoms): 310 to 500 s each on 16 vCPUs (AMD EPYC).", "HSE06 relaxation of the unit cell in our DFT code, with starts or steps proposed by the learned potential PET-MAD (12 atoms): 63 s on 8 vCPUs (AMD EPYC).", "HSE06 single points in our DFT code, with a search for lower electronic states (216 atoms): 168 s on one H200.", "HSE06 single points in our DFT code, with a search for lower electronic states (216 atoms): 319 s on one H100."]}